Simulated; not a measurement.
{"title": "XeF₂ breaking its Xe–F bond, on bare 4H-SiC(11-20)", "sort": "an etchant's dissociation", "process": "chemical etching, by neutral molecules or atoms in a vacuum, with no ions, light or solvent", "equation": "the surface + XeF₂(g) → F (on 1 Si) + XeF (on 1 C)", "notation": "A star marks an atom that is bound to the rest of the solid, a dot a dangling bond, and (g) one molecule or atom in the gas.", "surface": "bare 4H-SiC(11-20).", "molecules": ["XeF₂, xenon difluoride"], "series": [{"series": "A molecule breaks one of its bonds on a bare surface (the surface: bare 4H-SiC(11-20))", "what_changes": "the etchant", "here": "XeF₂"}, {"series": "A molecule breaks one of its bonds on a bare surface (the etchant: XeF₂)", "what_changes": "the surface and its site", "here": "bare 4H-SiC(11-20)"}], "method": {"slab": "The slab was cut from the bulk crystal, with 7 atomic layers and a bare, relaxed back. The lowest 3 are held. The best arrangements from annealing with the learned potential PET-MAD-S were at most 0.01 eV lower in DFT. For this record DFT relaxed all but the 48 held atoms of the slab's 112 (Si₅₆C₅₆), in a periodic cell of 10.65 by 10.07 Å at 90° (1.07 nm²) that is 27.5 Å high.", "dft": "Plane-wave PAW DFT, with a cutoff of 570 eV (around which the plane waves fade out), a 2×2 mesh of k-points shifted from Γ by 0.5 and 0.5 of a step, Gaussian smearing of 0.01 eV and a dipole correction. Each gas is one molecule in a box, at the same cutoff. Structures were converged on r²SCAN+rVV10's own forces, to 0.03 eV/Å unless a doubt says otherwise, by our optimiser, in which a learned potential only chooses the next point. Each energy is then a single point with a search for lower electronic states, magnetic ones included. The values in HSE06-D3(BJ), rev-vdW-DF2, RPBE and ωB97M-V are such single points on r²SCAN+rVV10's structures, and not those methods' own minima or saddles. RPBE has no dispersion term, so can put a state that dispersion binds, as it does a large adsorbed molecule, far too high.", "search": "Paths were searched with the potential PET-MAD (PET-MAD-S 1.6, learned from r²SCAN without spin), with D3(BJ) added. From 1 choice of reacting atoms it relaxed 80 poses with the bonds half made, tried to climb from 16 of them to saddles, and drove the bonds from 10 other starts, and found 10 paths, repeats included. One of the lowest paths was then tried in DFT. A lower path, or another reaction altogether, may exist. Any barrier between the gas and the path's start wasn't searched for in DFT. Beside those counts, a second search from 39 new starts, with another learned potential, offered DFT no further path. The lowest product was sought from poses of the whole gas, and then by 637 relaxations in another learned potential, with the fragments set down at random sites or as in like cases' products. DFT relaxed 3 of the forms that those searches gave. The times that are listed leave out those searches' runs on the potentials.", "zero_point_terms": "They are harmonic, from the vibrations of 4 atoms at and around the reacting bonds, with all the others held."}, "known_errors": ["This sort of step hasn't been checked against measurements. Where 17 saddles from the same search were set against experiments, mostly for small molecules on silicon and metals, r²SCAN+rVV10's energy from the gas was off by 0.38 eV on average (70% of their mean size), and too low in 16.", "In a random 44 steps with a whole barrier, a harder search from another seed moved that by a mean 0.04 eV (3%), and lowered no highest saddle by over 0.05 eV, but in two it found only a barrier 0.3 or 0.5 eV (5 or 48%) higher. Of eight with a partial or stray path, it lowered one by 1.05 eV (75% of those barriers' mean). Of 11 with no barrier, it gave a saddle in one. ", "Energies are electronic ones, extrapolated to no smearing, with no zero-point, thermal or entropy terms and no spin–orbit coupling. They hold for this slab and coverage, and the slab's size wasn't varied for this case."], "reacting_bonds": {"mechanism_searched": "One Xe–F bond parts. The halves were drawn towards open atoms of the surface, but are free to end anywhere, or to part further.", "site_and_mechanism": "with only F drawn to Si", "bonds_to_break": ["F114–Xe113"], "pairs_that_the_search_drew_together": ["Si97–F114"]}, "outcome": "No barrier was found along this path. DFT followed it downhill to the reacted state. It starts 0.23 eV below the reactants apart, with the gas's nearest atom 3.2 Å from one of the surface's.", "values": [{"quantity": "barrier from the path's start to its end", "definition": "No saddle was found, in r²SCAN+rVV10. The other methods didn't test that.", "eV": {"r²SCAN+rVV10": 0.0}}, {"quantity": "reaction energy", "definition": "The energy of the path's end less that of the reactants apart. It's negative where the step releases energy. The product is the minimum in which this path ends, and may not be the lowest.", "eV": {"r²SCAN+rVV10": -4.19, "HSE06-D3(BJ)": -4.25, "rev-vdW-DF2": -3.9, "RPBE": -3.13, "ωB97M-V": -4.14}, "agreement": "The slab's 4 methods with dispersion agree on the sign, and span 0.35 eV, or 8% of r²SCAN+rVV10's value. RPBE, without dispersion, has the same sign as r²SCAN+rVV10.", "zero_point_term_to_add_eV": {"r²SCAN+rVV10": 0.04}}], "notes": ["A separate search over sites and conformers found no product of this equation alone that lies more than 0.05 eV below this path's."], "states": {"about": "All of these are r²SCAN+rVV10's, unless a key names another method. An atom's number is its place in the cell, and a bonded neighbour is any atom within about 1.3 times the sum of the covalent radii, which at a saddle can be a mere contact. Energies count from the surface before the step, with any arriving gas far away. A slab's gap and edges are those of the whole thin slab at its k-points, surface states and underside included, so they aren't the material's own. Those points omit Γ, so they can overstate even the slab's gap, and serve only to compare states. Where a molecule has no bound empty level, its LUMO is a state of its box. The dipole is the whole cell's, and is positive where its positive end is on top.", "in_order": [{"state": "the surface before the step", "is": "a minimum", "bonded_neighbours_Å": {"Si97": "C105 1.76, C112 1.77, C95 1.85"}, "bader_charges_e": {"Si97": 2.76}, "gap_eV": {"r²SCAN+rVV10": 1.4, "HSE06-D3(BJ)": 1.97}, "band_edges_from_the_vacuum_eV": {"r²SCAN+rVV10": {"highest_filled": -5.71, "lowest_empty": -4.3}, "HSE06-D3(BJ)": {"highest_filled": -6.03, "lowest_empty": -4.05}}, "dipole_e_Å": 0.0}, {"state": "the arriving gas", "is": "a molecule of XeF₂", "lengths_Å": {"F114–Xe113": 1.99}, "bonded_neighbours_Å": {"Xe113": "F114 1.99, F115 1.99", "F114": "Xe113 1.99"}, "bader_charges_e": {"Xe113": 1.21, "F114": -0.6}, "homo_lumo_gap_eV": {"r²SCAN+rVV10": 4.71, "HSE06-D3(BJ)": 6.02}}, {"state": "the path's start", "is": "no minimum, but the point from which DFT's free relaxation began, as the potential's search placed it", "energy_eV": -0.23, "lengths_Å": {"F114–Xe113": 2.01, "Si97–F114": 3.22}}, {"state": "the path's end", "is": "a minimum", "energy_eV": -4.19, "lengths_Å": {"F114–Xe113": 3.48, "Si97–F114": 1.59}, "bonded_neighbours_Å": {"Si97": "F114 1.59, C112 1.81, C105 1.87, C95 1.89", "Xe113": "F115 2.08, C105 2.30", "F114": "Si97 1.59"}, "bader_charges_e": {"Si97": 3.06, "Xe113": 0.75, "F114": -0.88, "sum over the atoms from the gas": -0.77}, "gap_eV": {"r²SCAN+rVV10": 1.38, "HSE06-D3(BJ)": 1.96}, "dipole_e_Å": -0.51, "other_bonds_since_the_reactants": "C105–Xe113 formed"}]}, "structures": {"about": "Positions in Å of the reacting groups and the atoms that hold them, with the vacuum along +z. The minima and saddles are r²SCAN+rVV10's. The slab is periodic in its plane, so two bonded atoms may be printed a cell apart.", "the path's start": "C95 6.22 10.70 13.76; Si97 5.16 9.95 15.09; C105 5.33 8.20 15.30; C112 3.58 10.75 15.20; Xe113 6.13 8.40 19.58; F114 5.95 9.85 18.21; F115 6.31 6.99 20.97", "the path's end": "C95 6.21 10.69 13.75; Si97 5.29 10.12 15.30; C105 5.36 8.25 15.26; C112 3.60 10.74 15.20; Xe113 4.38 7.52 17.21; F114 6.05 10.51 16.64; F115 3.45 6.85 18.95"}, "run_times": ["search for the step's paths with the learned potential PET-MAD and D3(BJ) (115 atoms): 1,406 s on 16 vCPUs (AMD EPYC).", "starts for a second search with the learned potential PET-MAD and D3(BJ) (115 atoms): 341 s on 8 vCPUs (AMD EPYC).", "searches for saddles and their ends with a learned potential, and not DFT (115 atoms): 23 s on one shared H100.", "r²SCAN+rVV10 relaxation, with the learned potential PET-MAD choosing the steps, 5 runs (112 to 115 atoms): 83 to 667 s each on 16 vCPUs (AMD EPYC 9755, Intel Xeon, Intel Xeon Platinum 8488C).", "r²SCAN+rVV10 single point, with a search for lower electronic states, 7 runs (112 to 115 atoms): 105 to 485 s each on 16 vCPUs (AMD EPYC, AMD EPYC 9755, Intel Xeon, Intel Xeon 6975P-C).", "r²SCAN+rVV10 relaxation of a molecule in the DFT code, with the learned potential PET-MAD choosing the steps (3 atoms): 23 s on 8 vCPUs (AMD EPYC).", "r²SCAN+rVV10 single point of a molecule in the DFT code, with a search for lower electronic states (3 atoms): 21 s on 8 vCPUs (AMD EPYC).", "r²SCAN+rVV10 search for saddles and their ends in the DFT code, with the learned potential PET-MAD choosing the steps (115 atoms): 314 s on 16 vCPUs (AMD EPYC).", "rev-vdW-DF2 single point of a molecule in the DFT code, with a search for lower electronic states (3 atoms): 26 s on 8 vCPUs (Intel Xeon).", "RPBE single point of a molecule in the DFT code, with a search for lower electronic states (3 atoms): 15 s on 8 vCPUs (Intel Xeon).", "HSE06-D3(BJ) single point of a molecule in the DFT code, with a search for lower electronic states (3 atoms): 72 s on 8 vCPUs (Intel Xeon).", "ωB97M-V single point of a molecule in the DFT code, with a search for lower electronic states (3 atoms): 60 s on 8 vCPUs (AMD EPYC 9755).", "rev-vdW-DF2 single point, with a search for lower electronic states, 2 runs (112 to 115 atoms): 63 to 68 s each on 16 vCPUs (AMD EPYC).", "RPBE single point, with a search for lower electronic states, 2 runs (112 to 115 atoms): 43 to 70 s each on 16 vCPUs (AMD EPYC, Intel Xeon).", "HSE06-D3(BJ) single point, with a search for lower electronic states, 2 runs (112 to 115 atoms): 19 to 21 s each on one H100.", "ωB97M-V single point, with a search for lower electronic states, 2 runs (112 to 115 atoms): 46 to 62 s each on one H100.", "r²SCAN+rVV10 force constants by finite differences in the DFT code, 2 runs (112 to 115 atoms): 88 to 281 s each on 16 vCPUs (AMD EPYC).", "r²SCAN+rVV10 force constants by finite differences in the DFT code (3 atoms): 111 s on 8 vCPUs (Intel Xeon)."]}